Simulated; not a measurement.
{"formula": "CdI2", "space_group": "P3m1", "property": "refractive index and optical absorption", "method": {"name": "r²SCAN+rVV10 by independent particles, moved to HSE06's gap, without excitons, local fields, phonons or spin–orbit coupling", "program": "dft", "known_error": "In our tests on 54 crystals with direct gaps over 1.2 eV, it missed the refractive index measured below the gap by 3% on average, while Abbe numbers were about a quarter too high, and absorption near the edge was often only half the measured."}, "notes": ["Local fields would lower the index and the absorption most for light polarised perpendicular to its layers. In our tests on four layered semiconductors, that index less the one within the layers was 0.2 to 0.6 too high, so a large birefringence may be half the real one, and a small one many times too small or of the wrong sign. If p, d or f levels of I form a band edge, spin–orbit coupling mixes them, which can brighten a weak or forbidden transition, though not one that parity forbids.", "The onsets share the error of HSE06's gap. In our tests on 31 oxides and halides of Zn, Cd, Ga, In, Ge, Sn or Sb, HSE06's gap was nearly always narrower than the measured one, by 0.55 eV on average.", "The remaining notes are on the crystal's structure and ground state.", "The gap of a halide in r²SCAN+rVV10 is typically 25 to 35% too narrow, by our tests.", "With spin–orbit coupling a gap in r²SCAN+rVV10 is usually too narrow, so it needn't be nearer the real one than the gap without."], "caution": "Some of these results are doubtful; see the notes after them.", "structure": {"cell": {"a": 4.246, "c": 27.578}, "sites": [["Cd", "1a", 0, 0, 0], ["Cd", "1a", 0, 0, 0.25], ["Cd", "1a", 0, 0, 0.5001], ["Cd", "1b", "1/3", "2/3", 0.75], ["I", "1a", 0, 0, 0.6877], ["I", "1b", "1/3", "2/3", 0.1877], ["I", "1b", "1/3", "2/3", 0.4377], ["I", "1b", "1/3", "2/3", 0.9376], ["I", "1c", "2/3", "1/3", 0.0624], ["I", "1c", "2/3", "1/3", 0.3124], ["I", "1c", "2/3", "1/3", 0.5624], ["I", "1c", "2/3", "1/3", 0.8124]], "relaxed_in": "r²SCAN+rVV10", "starting_structure": "a calculated one from the Materials Project"}, "values": {"refractive_index_at_long_wavelengths": 2.24, "electronic_permittivity": 5.0, "refractive_index_at_589_nm": 2.34, "refractive_index_at_589_nm_by_polarisation": {"across c": 2.35, "along c": 2.32}, "birefringence_at_long_wavelengths": 0.028, "birefringence_at_589_nm": 0.029, "abbe_number": 15, "onset_of_direct_absorption_at_1_per_μm_eV": 3.67, "onset_above_band_gap_eV": 0.44, "onset_of_direct_absorption_at_10_per_μm_eV": 3.94, "direct_absorption_at_589_nm_per_μm": 0, "efficiency_of_an_ideal_solar_cell_0.5_μm_thick_by_direct_absorption_percent": 0.7}, "measured": ["Measured on CdI2 (phase not stated): electronic permittivity 4.6 (in the basal plane, infrared reflectivity).", "Measured on CdI2 (phase not stated): refractive index 2.7 (at 600 nm).", "Measured on CdI2 (phase not stated): size of the birefringence 0.3 (single crystal, at 400 nm, approximate, uniaxial negative, near absorption threshold)."], "ground_state": {"method": "r²SCAN+rVV10", "program": "dft", "energy_above_hull_meV_per_atom": 0, "magnetic_order": "none"}, "notes_on_the_results": {"notes": ["Every transition is moved up by 0.55 eV, which makes the least direct gap 3.39 eV, as in HSE06. The band gap in HSE06 is 3.23 eV, and without phonons nothing is absorbed between the two.", "The transition across r²SCAN+rVV10's least direct gap, at M, is forbidden or nearly so: its Kane energy 2|p|²/m is under 0.01 eV. The first transition at that point whose mean Kane energy is 1 eV or more lies 0.57 eV higher.", "Up to 10 eV, the mean ε₂, smoothed by 0.1 eV, has peaks of 7.8 at 5.2 eV, 9.1 at 6.7 eV and 6.9 at 7.9 eV.", "Spin–orbit coupling, which is left out, narrows the least direct gap by 0.25 eV, and may move the onsets by as much. A solar cell's efficiency could be far from this one."]}, "run_times": {"this_property": ["HSE06 single point with band energies (12 atoms, 27 k-points, bands at 5 k-points): 1.9 min on 16 vCPUs (Intel Xeon).", "r²SCAN+rVV10 single point with independent-particle optics (12 atoms, 49 k-points, 182 bands, k·p interpolation between the k-points): 2.8 min on 4 vCPUs (Intel Xeon).", "r²SCAN+rVV10 single point with independent-particle optics (12 atoms, 49 k-points, 1 k-point for the optics, 30 empty bands): 98 s on 4 vCPUs (Intel Xeon).", "Together these used 48 vCPU-minutes."]}}